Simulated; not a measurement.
{"formula": "Sn3SeS2", "space_group": "P-3m1", "property": "plasma frequency and Fermi velocity", "method": {"name": "r²SCAN+rVV10", "program": "The DFT code and BoltzTraP2 26.3.1", "known_error": "In our tests on 28 metals, its plasma frequencies missed the measured ones by 13% in the median and were mostly too high, most of all in the magnets Fe and FeSn, at 1.7 and 2.6 times the measured."}, "notes": ["The remaining notes are on the crystal's structure and ground state.", "The ground state's two gaps alone don't show whether spin–orbit coupling has inverted the bands."], "caution": "Some of these results are doubtful; see the notes after them.", "structure": {"cell": {"a": 4.134, "c": 10.132}, "sites": [["Sn", "1a", 0, 0, 0], ["Sn", "2d", "1/3", "2/3", 0.3244], ["Se", "1b", 0, 0, 0.5], ["S", "2d", "1/3", "2/3", 0.8379]], "relaxed_in": "r²SCAN+rVV10", "starting_structure": "a calculated one from the Open Quantum Materials Database"}, "values": {"plasma_frequency_eV": null, "rms_fermi_velocity_1e5_m_per_s": null, "resistivity_times_mean_free_path_1e-16_ohm_m2": null}, "ground_state": {"method": "r²SCAN+rVV10", "program": "dft", "energy_above_hull_meV_per_atom": 77, "magnetic_order": "none"}, "notes_on_the_results": {"notes": ["The sums over the Fermi surface are at 300 K, without spin–orbit coupling. The plasma frequency is Drude's, unscreened. All electrons are taken to have one mean free path λ, which isn't calculated. Correlations that make electrons heavier are left out. The figures below failed a check, so they are only a guide, and aren't given as values.", "The plasma frequency is 0.49 eV in the ab plane and 0.52 along c, with a root mean square of 0.50. The root-mean-square velocity is 5.04 × 10⁵ m/s. On their own k-mesh, these sums have 0.010 states per eV and atom at the Fermi level.", "The resistivity times λ is 1100 × 10⁻¹⁶ Ω m² in the ab plane and 1000 along c, with a harmonic mean of 1100. A product of over 999 isn't given as a value, since it is only rough, and the k-mesh's noise can make it far too low.", "With under 0.02 states per eV and atom at the Fermi level the sums are unsure, since the k-meshes may miss or misjudge such small pockets of carriers. The valence and conduction bands overlap by next to nothing, if at all, so the number of carriers depends strongly on the temperature.", "These figures aren't settled: between the two densest k-meshes that were used, the lowest, the middle and the highest plasma frequency differ by 0.10, 0.10 and 0.07 eV, and their root mean square by 17%.", "These figures fail our check of the slopes at some points, where the interpolated ones are about 20% too shallow.", "The remaining notes are on the crystal's structure and ground state.", "The ground state's bands, in r²SCAN+rVV10, touch or overlap only slightly, and that functional can close a real gap."]}, "run_times": {"this_property": ["r²SCAN+rVV10 single point with band energies (6 atoms, 144 k-points, bands at 68 k-points): 12 s on 4 vCPUs (AMD EPYC).", "r²SCAN+rVV10 single point with band energies, 12 runs (6 atoms, 144 k-points): from 8 s (bands at 168 k-points) to 40 s (bands at 2,798 k-points) on 16 vCPUs (AMD EPYC), summing to 3.6 min.", "BoltzTraP2, band interpolation and Boltzmann transport, 5 runs (6 atoms, 2 bands): from 4 s (362 irreducible k-points) to 42 s (2,719 irreducible k-points) on 4 vCPUs, summing to 64 s.", "BoltzTraP2, band interpolation and Boltzmann transport (6 atoms, 2 bands, 8,394 irreducible k-points): 4.7 min on 32 vCPUs (AMD EPYC).", "Together these used 3.6 vCPU-hours."]}}